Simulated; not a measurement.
{"formula": "TiAl", "space_group": "P4/mmm", "property": "dilute substitutional solute", "of": {"solute": "Mg"}, "method": {"name": "r²SCAN supercell, relaxed in a fixed cell and corrected for its strain", "program": "dft", "known_error": "In pure non-magnetic metals, plain r²SCAN missed 22 measured heats of solution by 0.13 eV on average and up to 0.5, 32 changes of volume by 0.6 Å³ and up to 3.8, with transition metals' the worst, and 18 bindings with a vacancy by 0.07 eV and up to 0.2, and all three heats at saturation were 0.3 to 0.7 eV too high; no compound was checked; no magnet was checked in this functional."}, "notes": ["One atom of Mg took the place of one of Ti or Al in an antiferromagnetic supercell of 48 atoms that repeats every 9.4 Å, and the atoms were relaxed in the fixed cell. Each of two unlike sites was calculated.", "No site between the atoms was calculated. Each relaxation kept its starting symmetry, so a lower form with less would have been missed. Zero-point motion and the entropy of vibrations are left out."], "caution": "The crystal's structure or ground state is in some doubt; see the notes after the results.", "structure": {"cell": {"a": 2.81, "c": 4.075}, "sites": [["Ti", "1a", 0, 0, 0], ["Al", "1d", 0.5, 0.5, 0.5]], "relaxed_in": "r²SCAN", "starting_structure": "a calculated one from the Materials Project"}, "values": {"replaces": "Ti", "heat_of_solution_from_its_element_eV": 0.53, "chemical_potential_of_the_replaced_atom_for_that_heat_from_its_element_eV": -0.37, "heat_of_solution_at_saturation_eV": 0.53, "change_of_volume_Å3_per_solute_atom": 3.2}, "ground_state": {"method": "r²SCAN", "program": "dft", "energy_above_hull_meV_per_atom": 0, "magnetic_order": "antiferromagnetic", "kind_of_order_is_decided_in_this_method": false}, "notes_on_the_results": {"notes": ["Its heat of solution on Ti is 0.53 eV, counted from hcp Mg (space group P6_3/mmc). That is for the growth of the host that favours the solute most, with a chemical potential, counted from the element at 0 K, of −0.37 eV for Ti, in equilibrium with solid Ti₂Al₃ (structure by analogy). It would be 0.73 eV on Al, in the growth that favours each. So those differences aren't site preferences. In a growth in which the host is poorest in Ti, the Mg prefers the site of Ti to that of Al by 0.43 eV. In a growth in which the host is poorest in Al, the Mg prefers the site of Al to that of Ti by 0.02 eV. None of the compounds of Mg that were calculated would form first in that growth, so the heat at saturation is the same. The higher that is, the less dissolves.", "Relaxing moves the nearest atoms: 4 Ti by under 0.01 Å on average; 8 Al by 0.04 Å outwards on average. By the cell's stress and the host's bulk modulus, each atom of Mg would swell the crystal by 3.2 Å³, or 20% of a mean atom's volume. The Mg itself has next to no moment. The cell has a net moment of 1.67 μB.", "The remaining notes are on the crystal's structure and ground state.", "The magnetic order is undecided, since the lowest states are too close to rank with confidence. Only some starts reach its moments, and DFT often gives such a metal moments that the real one lacks, so this one's may not be real."]}, "run_times": {"this_property": ["Choice of a supercell: 3 s on 16 vCPUs (AMD EPYC).", "r²SCAN single point, 5 runs (spin-polarised): from 29 s (4 atoms, 2,520 k-points) to 9.6 min (48 atoms, 210 k-points) on 16 vCPUs (AMD EPYC), summing to 17 min.", "r²SCAN relaxation in a fixed cell, 4 runs (48 atoms, 3×3×3 k-mesh, spin-polarised): from 72 s (4 steps) to 2.5 min (5 steps) on 16 vCPUs (AMD EPYC), summing to 6.9 min.", "Together these used 6.3 vCPU-hours.", "Its runs, timed or not, include those on the perfect crystal, but not any shared ones behind its elements' energies and its competing phases."]}}